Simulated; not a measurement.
{"formula": "Co4Nb2O9", "space_group": "C2/c", "property": "relaxed structure and ground state", "method": {"name": "RPBE", "program": "dft", "in_general": "The crystal is relaxed with density functional theory in a plane-wave PAW code, using RPBE, a GGA functional, with spin. DFT starts from a learned potential's guess (PET-MAD or PET-OMat) where that lies near the starting structure, and from the starting structure too where the guess goes far. A few collinear magnetic orders are tried wherever a moment survives, and the relaxation keeps the starting symmetry unless such an order lowers it. All this is at 0 K, for perfectly ordered crystals, without zero-point energy, spin–orbit coupling, a Hubbard U or long-range dispersion forces."}, "values": {"volume_Å3_per_atom": 11.26, "density_g_per_cm3": 5.56, "formation_energy_eV_per_atom": -1.442, "band_gap_eV": 0.22, "least_direct_gap_eV": 0.22, "magnetic_order": "antiferromagnetic", "net_spin_moment_μB_per_formula_unit": 0.0, "largest_atomic_spin_moment_μB": 2.46}, "structure": {"cell": {"a": 9.118, "b": 5.12, "c": 14.483, "beta": 92.87}, "sites": [["Co", "8f", 0.1712, 0.0108, 0.0107], ["Co", "8f", 0.171, 0.0111, 0.8099], ["Nb", "8f", 0.0142, 0.4948, 0.1432], ["O", "4e", 0, 0.7902, 0.25], ["O", "8f", 0.006, 0.174, 0.4201], ["O", "8f", 0.1454, 0.343, 0.2508], ["O", "8f", 0.1591, 0.3174, 0.9122], ["O", "8f", 0.1711, 0.3447, 0.5833]], "relaxed_in": "RPBE", "starting_structure": "a measured one from the Crystallography Open Database", "before_relaxation": {"space_group": "P-3c1", "cell": {"a": 5.174, "c": 14.146}, "sites": [["Co", "4d", "1/3", "2/3", 0.0138], ["Co", "4d", "1/3", "2/3", 0.307], ["Nb", "4c", 0, 0, 0.1422], ["O", "6f", 0.2876, 0, 0.25], ["O", "12g", 0.0235, 0.3414, 0.9153]]}}, "measured": ["Measured at 297 K, in space group P-3c1: a = 5.174 Å and c = 14.146 Å (Acta Crystallographica E, 2006; COD 2208889). The relaxed volume is 3.0% larger. The relaxed crystal is less symmetric than the measured one: its cell's shape differs by strains of up to 3.5%, and its atoms are displaced by up to 0.13 Å."], "notes_on_the_results": {"notes": ["Relaxed Co₄Nb₂O₉: space group C2/c, 30 atoms in the primitive cell, 11.26 Å³ per atom, 5.56 g/cm³", "The crystal began in space group P-3c1 with 30 atoms in the primitive cell, and lost some of that symmetry.", "Neighbours: Co1 has 6 O at 2.06 to 2.20 Å [CoO₆ octahedron, angles 83 to 98°]. Co2 has 6 O at 2.01 to 2.44 Å [CoO₆ octahedron, uneven bonds, angles 77 to 105°]. Nb has 6 O at 1.89 to 2.30 Å [NbO₆ octahedron, uneven bonds, angles 72 to 102°]. O1 and O3 have 2 Co at 2.01 to 2.07 Å and 2 Nb at 2.07 to 2.30 Å. O2 has 1 Nb at 1.89 Å and 3 Co (1 at 2.12, 1 at 2.16 and 1 at 2.44 Å). O4 and O5 have 1 Nb at 1.90 to 1.98 Å and 3 Co at 2.06 to 2.23 Å. The shortest Co–Co distance is 2.86 Å, Co–Nb 2.92 Å and Nb–Nb 3.12 Å.", "Formation energy: −1.442 eV per atom, from ferromagnetic hcp Co (space group P6_3/mmc), bcc Nb (space group Im-3m) and O₂ molecules.", "Magnetism: antiferromagnetic, with no net moment. Spins are parallel out to 3.06 Å, and opposed in all of the Co1–Co1 pairs at 3.12 Å and in none of the Co2–Co2 pairs at 3.45 Å. The spins form (100) layers 1.4 to 3.1 Å apart, two up and two down. The moments within atomic spheres, whose radii are about 0.4 of each atom's shortest bond and so grow with it, are Co1 ±2.46, Co2 ±2.41, O3 ±0.12, O5 ±0.11, O4 ±0.15 μB.", "This is the lowest state found from 54 collinear starts. On the structure relaxed from parallel spins, rougher runs with fewer k-points give the states these energies in meV per Co, by the share of Co–Co pairs that are opposed: this order (none at 2.98 Å, 1/3 at 3.03 Å, 1/3 at 3.42 Å, 1/3 at 3.97 Å and none at 4.24 Å), −1.8; none at 2.98 Å, none at 3.03 Å, all at 3.42 Å, none at 3.97 Å and all at 4.24 Å, −0.5; parallel, 0; 1/4 at 2.98 Å, none at 3.03 Å, half at 3.42 Å, 1/4 at 3.97 Å and 1/4 at 4.24 Å, +1.1; all at 2.98 Å, none at 3.03 Å, all at 3.42 Å, all at 3.97 Å and none at 4.24 Å, +5.7. With each relaxed and with the full k-points, this state lies 17.0 meV per Co below parallel spins. The list leaves out further states, from +1.5 up.", "This order ends lower than in the list, after a relaxation that strains the crystal by up to 3.2% and shifts atoms by up to 0.13 Å.", "Band gap (RPBE): 0.22 eV, direct. That is in the zone of the magnetic cell, which is twice as large as the crystal's primitive cell and folds its bands."]}, "run_times": {"this_calculation": ["The learned potential PET-OMat, first guess at the structure, which DFT may not use (30 atoms): 7 s on 4 vCPUs (Intel Xeon).", "RPBE single point, 11 runs (30 atoms): from 13 s (36 k-points, spin-polarised) to 67 s (72 k-points, spin-polarised, light settings) on 4 vCPUs, summing to 6.7 min.", "RPBE single point, 33 runs (spin-polarised): from 8 s (30 atoms, 72 k-points, light settings) to 79 s (60 atoms, 200 k-points) on 16 vCPUs, summing to 14 min.", "RPBE relaxation, 2 runs (spin-polarised): 47 s (30 atoms, 144 k-points, 8 steps) and 66 s (60 atoms, 30 k-points, 12 steps) on 16 vCPUs (AMD EPYC).", "RPBE single point, 2 runs (30 atoms, 72 k-points, spin-polarised, light settings): 82 s to 2.2 min each on 4 vCPUs.", "RPBE single point, 13 runs (30 atoms, 72 k-points, spin-polarised, light settings): 28 s to 1.8 min each on 16 vCPUs, summing to 11 min.", "RPBE single point with band energies, 2 runs (60 atoms, 200 k-points, spin-polarised): 4.1 min (bands at 26 k-points) and 4.7 min (bands at 85 k-points) on 16 vCPUs (AMD EPYC).", "Together these used 10 vCPU-hours."]}}